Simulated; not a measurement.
{"series": "On α-cristobalite SiO₂(101) with 4.9 F per nm², MCl₃ hands one Cl to one Si atom, and leaves with one of the surface's halogen atoms", "what_changes": "the central atom M", "about": "These values are gathered from the members' own records, and the series may have further members that aren't given here. A pair of members is compared in the methods that have both. The methods disagree on it if two put it in opposite orders, each by more than any stated margin, and it's otherwise too close to tell if one is within that margin. Signs are counted likewise. A percentage is null where the mean size is within the margin. Agreement between methods doesn't show that they're right.", "quantities": [{"quantity": "the barrier from the lowest earlier minimum on the surface to the saddle, in eV", "methods_and_checks": ["A model of a step in thermal atomic layer etching. Materials and reagents are varied systematically, so this pair needn't be a known or workable etch. A star marks what is bound to the surface. Each gas is the one written molecule, though some would condense or form dimers, as those of Al and Ga do strongly. Plane-wave PAW DFT on slabs in the DFT code, with no zero-point terms. A learned potential proposed the structures, r²SCAN+rVV10 converged them, and any other method is a single point on those. This sort missed our check against the temperatures at which chlorosilanes begin to exchange Cl for F on fluoride powders, which tests only an order. Over 14 cases, the path's highest point over the free reagent in r²SCAN+rVV10 put 16 of 22 like pairs (73%) in the measured order, where the mark was 75% and chance gives 50%. No other reagent or sort of surface was tested. Si(CH₃)₄, which doesn't react, lay above SiCl₄ on 5 of the 5 fluorides that have both values, where the mark was 5 of 6. No single step's measured barrier was found. RPBE has no dispersion term, so can put a state that dispersion binds, as it does a large adsorbed molecule, far too high. The methods' agreement is therefore also counted without it. A value “on a cluster” is a hybrid's on the slab, corrected to the named method on a cluster that is cut from it, and so isn't independent of that hybrid's. A search with twice the effort and another seed led DFT to a highest saddle or a product over 0.1 eV lower in 8 of 28 repeated cases (by up to 1.19 eV), and to another sort of outcome in 3. On bare oxides alone, it found a lower one in 4 of 7. "], "members": [{"member": "Al", "note": "F* + AlCl₃ → Cl* + AlFCl₂. Al goes to a terminal F of the same Si atom. The Al–F bond is already made at the path's start, and its forming may have a barrier. In r²SCAN+rVV10 this path's own products lie 0.1 eV above the saddle.", "r²SCAN+rVV10": 0.89, "CCSD(T) on a cluster": 1.0, "HSE06-D3(BJ)": 0.89, "rev-vdW-DF2": 0.82, "RPBE": 0.92, "ωB97M-V": 0.91}, {"member": "B", "note": "F* + BCl₃ → Cl* + BFCl₂. B goes to a terminal F of the same Si atom.", "r²SCAN+rVV10": 1.44, "CCSD(T) on a cluster": 1.59, "HSE06-D3(BJ)": 1.44, "rev-vdW-DF2": 1.38, "RPBE": 1.54, "ωB97M-V": 1.43}, {"member": "Ga", "note": "F* + GaCl₃ → Cl* + GaFCl₂. Ga goes to a terminal F of the same Si atom. The Ga–F bond is already made at the path's start, and its forming may have a barrier. In r²SCAN+rVV10 this path's own products lie 0.2 eV above the saddle.", "r²SCAN+rVV10": 1.23, "CCSD(T) on a cluster": 1.35, "HSE06-D3(BJ)": 1.26, "rev-vdW-DF2": 1.2, "RPBE": 1.32, "ωB97M-V": 1.27}, {"member": "P", "note": "F* + PCl₃ → Cl* + PFCl₂. P goes to a terminal F of the same Si atom.", "r²SCAN+rVV10": 2.18, "CCSD(T) on a cluster": 2.46, "HSE06-D3(BJ)": 2.28, "rev-vdW-DF2": 2.01, "RPBE": 2.23, "ωB97M-V": 2.24}], "agreement": {"margin": 0.03, "all methods but CCSD(T) on a cluster and RPBE": {"on_each_member's_sign": {"agree": 4, "disagree": 0}, "on_each_pair's_order": {"agree": 6, "disagree": 0}}, "all methods": {"on_each_member's_sign": {"agree": 4, "disagree": 0}, "on_each_pair's_order": {"agree": 6, "disagree": 0}}, "HSE06-D3(BJ) against r²SCAN+rVV10": {"on_each_member's_sign": {"agree": 4, "disagree": 0}, "on_each_pair's_order": {"agree": 6, "disagree": 0}, "mean_difference": 0.0325, "mean_absolute_difference_as_percent_of_the_mean_size": 2.3, "mean_absolute_difference_in_changes_between_members_as_percent_of_their_mean_size": 8.1}, "rev-vdW-DF2 against r²SCAN+rVV10": {"on_each_member's_sign": {"agree": 4, "disagree": 0}, "on_each_pair's_order": {"agree": 6, "disagree": 0}, "mean_difference": -0.0825, "mean_absolute_difference_as_percent_of_the_mean_size": 5.7, "mean_absolute_difference_in_changes_between_members_as_percent_of_their_mean_size": 10.5}, "ωB97M-V against r²SCAN+rVV10": {"on_each_member's_sign": {"agree": 4, "disagree": 0}, "on_each_pair's_order": {"agree": 6, "disagree": 0}, "mean_difference": 0.0275, "mean_absolute_difference_as_percent_of_the_mean_size": 2.3, "mean_absolute_difference_in_changes_between_members_as_percent_of_their_mean_size": 5.6}, "CCSD(T) on a cluster against r²SCAN+rVV10": {"on_each_member's_sign": {"agree": 4, "disagree": 0}, "on_each_pair's_order": {"agree": 6, "disagree": 0}, "mean_difference": 0.165, "mean_absolute_difference_as_percent_of_the_mean_size": 11.5, "mean_absolute_difference_in_changes_between_members_as_percent_of_their_mean_size": 13.2}, "RPBE against r²SCAN+rVV10": {"on_each_member's_sign": {"agree": 4, "disagree": 0}, "on_each_pair's_order": {"agree": 6, "disagree": 0}, "mean_difference": 0.0675, "mean_absolute_difference_as_percent_of_the_mean_size": 4.7, "mean_absolute_difference_in_changes_between_members_as_percent_of_their_mean_size": 6.1}}}, {"quantity": "the largest rise on the whole way from the reactants to the products, any desorption included, in eV", "methods_and_checks": ["A model of a step in thermal atomic layer etching. Materials and reagents are varied systematically, so this pair needn't be a known or workable etch. A star marks what is bound to the surface. Each gas is the one written molecule, though some would condense or form dimers, as those of Al and Ga do strongly. Plane-wave PAW DFT on slabs in the DFT code, with no zero-point terms. A learned potential proposed the structures, r²SCAN+rVV10 converged them, and any other method is a single point on those. This sort missed our check against the temperatures at which chlorosilanes begin to exchange Cl for F on fluoride powders, which tests only an order. Over 14 cases, the path's highest point over the free reagent in r²SCAN+rVV10 put 16 of 22 like pairs (73%) in the measured order, where the mark was 75% and chance gives 50%. No other reagent or sort of surface was tested. Si(CH₃)₄, which doesn't react, lay above SiCl₄ on 5 of the 5 fluorides that have both values, where the mark was 5 of 6. No single step's measured barrier was found. RPBE has no dispersion term, so can put a state that dispersion binds, as it does a large adsorbed molecule, far too high. The methods' agreement is therefore also counted without it. A value “on a cluster” is a hybrid's on the slab, corrected to the named method on a cluster that is cut from it, and so isn't independent of that hybrid's. A search with twice the effort and another seed led DFT to a highest saddle or a product over 0.1 eV lower in 8 of 28 repeated cases (by up to 1.19 eV), and to another sort of outcome in 3. On bare oxides alone, it found a lower one in 4 of 7. "], "members": [{"member": "Al", "note": "F* + AlCl₃ → Cl* + AlFCl₂. Al goes to a terminal F of the same Si atom. The Al–F bond is already made at the path's start, and its forming may have a barrier. In r²SCAN+rVV10 this path's own products lie 0.1 eV above the saddle.", "r²SCAN+rVV10": 1.02, "CCSD(T) on a cluster": 1.0, "HSE06-D3(BJ)": 1.0, "rev-vdW-DF2": 0.82, "RPBE": 0.93, "ωB97M-V": 0.99}, {"member": "B", "note": "F* + BCl₃ → Cl* + BFCl₂. B goes to a terminal F of the same Si atom.", "r²SCAN+rVV10": 1.44, "CCSD(T) on a cluster": 1.59, "HSE06-D3(BJ)": 1.44, "rev-vdW-DF2": 1.38, "RPBE": 1.77, "ωB97M-V": 1.43}, {"member": "Ga", "note": "F* + GaCl₃ → Cl* + GaFCl₂. Ga goes to a terminal F of the same Si atom. The Ga–F bond is already made at the path's start, and its forming may have a barrier. In r²SCAN+rVV10 this path's own products lie 0.2 eV above the saddle.", "r²SCAN+rVV10": 1.41, "CCSD(T) on a cluster": 1.39, "HSE06-D3(BJ)": 1.38, "rev-vdW-DF2": 1.2, "RPBE": 1.5, "ωB97M-V": 1.39}, {"member": "P", "note": "F* + PCl₃ → Cl* + PFCl₂. P goes to a terminal F of the same Si atom.", "r²SCAN+rVV10": 2.18, "CCSD(T) on a cluster": 2.46, "HSE06-D3(BJ)": 2.28, "rev-vdW-DF2": 2.01, "RPBE": 2.47, "ωB97M-V": 2.24}], "agreement": {"margin": 0.03, "all methods but CCSD(T) on a cluster and RPBE": {"on_each_member's_sign": {"agree": 4, "disagree": 0}, "on_each_pair's_order": {"agree": 5, "disagree": 0, "too_close_to_tell": 1}}, "all methods": {"on_each_member's_sign": {"agree": 4, "disagree": 0}, "on_each_pair's_order": {"agree": 5, "disagree": 0, "too_close_to_tell": 1}}, "HSE06-D3(BJ) against r²SCAN+rVV10": {"on_each_member's_sign": {"agree": 4, "disagree": 0}, "on_each_pair's_order": {"agree": 5, "disagree": 0, "too_close_to_tell": 1}, "mean_difference": 0.0125, "mean_absolute_difference_as_percent_of_the_mean_size": 2.5, "mean_absolute_difference_in_changes_between_members_as_percent_of_their_mean_size": 11.7}, "rev-vdW-DF2 against r²SCAN+rVV10": {"on_each_member's_sign": {"agree": 4, "disagree": 0}, "on_each_pair's_order": {"agree": 5, "disagree": 0, "too_close_to_tell": 1}, "mean_difference": -0.16, "mean_absolute_difference_as_percent_of_the_mean_size": 10.6, "mean_absolute_difference_in_changes_between_members_as_percent_of_their_mean_size": 13.7}, "ωB97M-V against r²SCAN+rVV10": {"on_each_member's_sign": {"agree": 4, "disagree": 0}, "on_each_pair's_order": {"agree": 5, "disagree": 0, "too_close_to_tell": 1}, "mean_difference": 0.0, "mean_absolute_difference_as_percent_of_the_mean_size": 2.0, "mean_absolute_difference_in_changes_between_members_as_percent_of_their_mean_size": 8.0}, "CCSD(T) on a cluster against r²SCAN+rVV10": {"on_each_member's_sign": {"agree": 4, "disagree": 0}, "on_each_pair's_order": {"agree": 5, "disagree": 0, "too_close_to_tell": 1}, "mean_difference": 0.0975, "mean_absolute_difference_as_percent_of_the_mean_size": 7.8, "mean_absolute_difference_in_changes_between_members_as_percent_of_their_mean_size": 30.5}, "RPBE against r²SCAN+rVV10": {"on_each_member's_sign": {"agree": 4, "disagree": 0}, "on_each_pair's_order": {"agree": 5, "disagree": 0, "too_close_to_tell": 1}, "mean_difference": 0.155, "mean_absolute_difference_as_percent_of_the_mean_size": 13.2, "mean_absolute_difference_in_changes_between_members_as_percent_of_their_mean_size": 41.6}}}, {"quantity": "the saddle's energy from the gas, in eV", "methods_and_checks": ["A model of a step in thermal atomic layer etching. Materials and reagents are varied systematically, so this pair needn't be a known or workable etch. A star marks what is bound to the surface. Each gas is the one written molecule, though some would condense or form dimers, as those of Al and Ga do strongly. Plane-wave PAW DFT on slabs in the DFT code, with no zero-point terms. A learned potential proposed the structures, r²SCAN+rVV10 converged them, and any other method is a single point on those. This sort missed our check against the temperatures at which chlorosilanes begin to exchange Cl for F on fluoride powders, which tests only an order. Over 14 cases, the path's highest point over the free reagent in r²SCAN+rVV10 put 16 of 22 like pairs (73%) in the measured order, where the mark was 75% and chance gives 50%. No other reagent or sort of surface was tested. Si(CH₃)₄, which doesn't react, lay above SiCl₄ on 5 of the 5 fluorides that have both values, where the mark was 5 of 6. No single step's measured barrier was found. RPBE has no dispersion term, so can put a state that dispersion binds, as it does a large adsorbed molecule, far too high. The methods' agreement is therefore also counted without it. A value “on a cluster” is a hybrid's on the slab, corrected to the named method on a cluster that is cut from it, and so isn't independent of that hybrid's. A search with twice the effort and another seed led DFT to a highest saddle or a product over 0.1 eV lower in 8 of 28 repeated cases (by up to 1.19 eV), and to another sort of outcome in 3. On bare oxides alone, it found a lower one in 4 of 7. "], "members": [{"member": "Al", "note": "F* + AlCl₃ → Cl* + AlFCl₂. Al goes to a terminal F of the same Si atom. The Al–F bond is already made at the path's start, and its forming may have a barrier. In r²SCAN+rVV10 this path's own products lie 0.1 eV above the saddle.", "r²SCAN+rVV10": 0.18, "CCSD(T) on a cluster": 0.33, "HSE06-D3(BJ)": 0.16, "rev-vdW-DF2": 0.27, "RPBE": 0.93, "ωB97M-V": 0.2}, {"member": "B", "note": "F* + BCl₃ → Cl* + BFCl₂. B goes to a terminal F of the same Si atom.", "r²SCAN+rVV10": 1.1, "CCSD(T) on a cluster": 1.25, "HSE06-D3(BJ)": 1.08, "rev-vdW-DF2": 1.11, "RPBE": 1.77, "ωB97M-V": 1.08}, {"member": "Ga", "note": "F* + GaCl₃ → Cl* + GaFCl₂. Ga goes to a terminal F of the same Si atom. The Ga–F bond is already made at the path's start, and its forming may have a barrier. In r²SCAN+rVV10 this path's own products lie 0.2 eV above the saddle.", "r²SCAN+rVV10": 0.71, "CCSD(T) on a cluster": 0.89, "HSE06-D3(BJ)": 0.72, "rev-vdW-DF2": 0.83, "RPBE": 1.5, "ωB97M-V": 0.74}, {"member": "P", "note": "F* + PCl₃ → Cl* + PFCl₂. P goes to a terminal F of the same Si atom.", "r²SCAN+rVV10": 1.83, "CCSD(T) on a cluster": 2.11, "HSE06-D3(BJ)": 1.89, "rev-vdW-DF2": 1.73, "RPBE": 2.47, "ωB97M-V": 1.87}], "agreement": {"margin": 0.03, "all methods but CCSD(T) on a cluster and RPBE": {"on_each_member's_sign": {"agree": 4, "disagree": 0}, "on_each_pair's_order": {"agree": 6, "disagree": 0}}, "all methods": {"on_each_member's_sign": {"agree": 4, "disagree": 0}, "on_each_pair's_order": {"agree": 6, "disagree": 0}}, "HSE06-D3(BJ) against r²SCAN+rVV10": {"on_each_member's_sign": {"agree": 4, "disagree": 0}, "on_each_pair's_order": {"agree": 6, "disagree": 0}, "mean_difference": 0.0075, "mean_absolute_difference_as_percent_of_the_mean_size": 2.9, "mean_absolute_difference_in_changes_between_members_as_percent_of_their_mean_size": 5.1}, "rev-vdW-DF2 against r²SCAN+rVV10": {"on_each_member's_sign": {"agree": 4, "disagree": 0}, "on_each_pair's_order": {"agree": 6, "disagree": 0}, "mean_difference": 0.03, "mean_absolute_difference_as_percent_of_the_mean_size": 8.4, "mean_absolute_difference_in_changes_between_members_as_percent_of_their_mean_size": 13.9}, "ωB97M-V against r²SCAN+rVV10": {"on_each_member's_sign": {"agree": 4, "disagree": 0}, "on_each_pair's_order": {"agree": 6, "disagree": 0}, "mean_difference": 0.0175, "mean_absolute_difference_as_percent_of_the_mean_size": 2.9, "mean_absolute_difference_in_changes_between_members_as_percent_of_their_mean_size": 3.6}, "CCSD(T) on a cluster against r²SCAN+rVV10": {"on_each_member's_sign": {"agree": 4, "disagree": 0}, "on_each_pair's_order": {"agree": 6, "disagree": 0}, "mean_difference": 0.19, "mean_absolute_difference_as_percent_of_the_mean_size": 19.9, "mean_absolute_difference_in_changes_between_members_as_percent_of_their_mean_size": 7.9}, "RPBE against r²SCAN+rVV10": {"on_each_member's_sign": {"agree": 4, "disagree": 0}, "on_each_pair's_order": {"agree": 6, "disagree": 0}, "mean_difference": 0.713, "mean_absolute_difference_as_percent_of_the_mean_size": 74.6, "mean_absolute_difference_in_changes_between_members_as_percent_of_their_mean_size": 9.9}}}, {"quantity": "the adsorption energy, in eV", "methods_and_checks": ["A model of a step in thermal atomic layer etching. Materials and reagents are varied systematically, so this pair needn't be a known or workable etch. A star marks what is bound to the surface. Each gas is the one written molecule, though some would condense or form dimers, as those of Al and Ga do strongly. Plane-wave PAW DFT on slabs in the DFT code, with no zero-point terms. A learned potential proposed the structures, r²SCAN+rVV10 converged them, and any other method is a single point on those. This sort missed our check against the temperatures at which chlorosilanes begin to exchange Cl for F on fluoride powders, which tests only an order. Over 14 cases, the path's highest point over the free reagent in r²SCAN+rVV10 put 16 of 22 like pairs (73%) in the measured order, where the mark was 75% and chance gives 50%. No other reagent or sort of surface was tested. Si(CH₃)₄, which doesn't react, lay above SiCl₄ on 5 of the 5 fluorides that have both values, where the mark was 5 of 6. No single step's measured barrier was found. RPBE has no dispersion term, so can put a state that dispersion binds, as it does a large adsorbed molecule, far too high. The methods' agreement is therefore also counted without it. A value “on a cluster” is a hybrid's on the slab, corrected to the named method on a cluster that is cut from it, and so isn't independent of that hybrid's. A search with twice the effort and another seed led DFT to a highest saddle or a product over 0.1 eV lower in 8 of 28 repeated cases (by up to 1.19 eV), and to another sort of outcome in 3. On bare oxides alone, it found a lower one in 4 of 7. "], "members": [{"member": "Al", "note": "F* + AlCl₃ → Cl* + AlFCl₂. The gas is bound as an adduct, by its Al to the surface's F.", "r²SCAN+rVV10": -0.71, "CCSD(T) on a cluster": -0.67, "HSE06-D3(BJ)": -0.74, "rev-vdW-DF2": -0.55, "RPBE": 0.01, "ωB97M-V": -0.71}, {"member": "B", "note": "F* + BCl₃ → Cl* + BFCl₂.", "r²SCAN+rVV10": -0.34, "CCSD(T) on a cluster": -0.33, "HSE06-D3(BJ)": -0.36, "rev-vdW-DF2": -0.27, "RPBE": 0.23, "ωB97M-V": -0.35}, {"member": "Ga", "note": "F* + GaCl₃ → Cl* + GaFCl₂. The gas is bound as an adduct, by its Ga to the surface's F.", "r²SCAN+rVV10": -0.52, "CCSD(T) on a cluster": -0.47, "HSE06-D3(BJ)": -0.53, "rev-vdW-DF2": -0.37, "RPBE": 0.18, "ωB97M-V": -0.52}, {"member": "P", "note": "F* + PCl₃ → Cl* + PFCl₂.", "r²SCAN+rVV10": -0.35, "CCSD(T) on a cluster": -0.35, "HSE06-D3(BJ)": -0.4, "rev-vdW-DF2": -0.28, "RPBE": 0.24, "ωB97M-V": -0.37}], "agreement": {"margin": 0.03, "all methods but CCSD(T) on a cluster and RPBE": {"on_each_member's_sign": {"agree": 4, "disagree": 0}, "on_each_pair's_order": {"agree": 5, "disagree": 0, "too_close_to_tell": 1}}, "all methods": {"on_each_member's_sign": {"agree": 0, "disagree": 3, "too_close_to_tell": 1}, "on_each_pair's_order": {"agree": 5, "disagree": 0, "too_close_to_tell": 1}}, "HSE06-D3(BJ) against r²SCAN+rVV10": {"on_each_member's_sign": {"agree": 4, "disagree": 0}, "on_each_pair's_order": {"agree": 5, "disagree": 0, "too_close_to_tell": 1}, "mean_difference": -0.0275, "mean_absolute_difference_as_percent_of_the_mean_size": 5.7, "mean_absolute_difference_in_changes_between_members_as_percent_of_their_mean_size": 10.2}, "rev-vdW-DF2 against r²SCAN+rVV10": {"on_each_member's_sign": {"agree": 4, "disagree": 0}, "on_each_pair's_order": {"agree": 5, "disagree": 0, "too_close_to_tell": 1}, "mean_difference": 0.112, "mean_absolute_difference_as_percent_of_the_mean_size": 23.4, "mean_absolute_difference_in_changes_between_members_as_percent_of_their_mean_size": 27.3}, "ωB97M-V against r²SCAN+rVV10": {"on_each_member's_sign": {"agree": 4, "disagree": 0}, "on_each_pair's_order": {"agree": 5, "disagree": 0, "too_close_to_tell": 1}, "mean_difference": -0.0075, "mean_absolute_difference_as_percent_of_the_mean_size": 1.6, "mean_absolute_difference_in_changes_between_members_as_percent_of_their_mean_size": 5.5}, "CCSD(T) on a cluster against r²SCAN+rVV10": {"on_each_member's_sign": {"agree": 4, "disagree": 0}, "on_each_pair's_order": {"agree": 5, "disagree": 0, "too_close_to_tell": 1}, "mean_difference": 0.025, "mean_absolute_difference_as_percent_of_the_mean_size": 5.2, "mean_absolute_difference_in_changes_between_members_as_percent_of_their_mean_size": 14.1}, "RPBE against r²SCAN+rVV10": {"on_each_member's_sign": {"agree": 0, "disagree": 3, "too_close_to_tell": 1}, "on_each_pair's_order": {"agree": 5, "disagree": 0, "too_close_to_tell": 1}, "mean_difference": 0.645, "mean_absolute_difference_as_percent_of_the_mean_size": 134.4, "mean_absolute_difference_in_changes_between_members_as_percent_of_their_mean_size": 43.7}}}, {"quantity": "the reaction energy, in eV", "methods_and_checks": ["A model of a step in thermal atomic layer etching. Materials and reagents are varied systematically, so this pair needn't be a known or workable etch. A star marks what is bound to the surface. Each gas is the one written molecule, though some would condense or form dimers, as those of Al and Ga do strongly. Plane-wave PAW DFT on slabs in the DFT code, with no zero-point terms. A learned potential proposed the structures, r²SCAN+rVV10 converged them, and any other method is a single point on those. This sort missed our check against the temperatures at which chlorosilanes begin to exchange Cl for F on fluoride powders, which tests only an order. Over 14 cases, the path's highest point over the free reagent in r²SCAN+rVV10 put 16 of 22 like pairs (73%) in the measured order, where the mark was 75% and chance gives 50%. No other reagent or sort of surface was tested. Si(CH₃)₄, which doesn't react, lay above SiCl₄ on 5 of the 5 fluorides that have both values, where the mark was 5 of 6. No single step's measured barrier was found. RPBE has no dispersion term, so can put a state that dispersion binds, as it does a large adsorbed molecule, far too high. The methods' agreement is therefore also counted without it. A value “on a cluster” is a hybrid's on the slab, corrected to the named method on a cluster that is cut from it, and so isn't independent of that hybrid's. A search with twice the effort and another seed led DFT to a highest saddle or a product over 0.1 eV lower in 8 of 28 repeated cases (by up to 1.19 eV), and to another sort of outcome in 3. On bare oxides alone, it found a lower one in 4 of 7. "], "members": [{"member": "Al", "note": "F* + AlCl₃ → Cl* + AlFCl₂.", "r²SCAN+rVV10": 0.3, "CCSD(T) on a cluster": 0.3, "HSE06-D3(BJ)": 0.26, "rev-vdW-DF2": 0.24, "RPBE": 0.31, "ωB97M-V": 0.28}, {"member": "B", "note": "F* + BCl₃ → Cl* + BFCl₂.", "r²SCAN+rVV10": -0.07, "CCSD(T) on a cluster": -0.04, "HSE06-D3(BJ)": -0.12, "rev-vdW-DF2": -0.07, "RPBE": -0.02, "ωB97M-V": -0.11}, {"member": "Ga", "note": "F* + GaCl₃ → Cl* + GaFCl₂.", "r²SCAN+rVV10": 0.89, "CCSD(T) on a cluster": 0.92, "HSE06-D3(BJ)": 0.84, "rev-vdW-DF2": 0.82, "RPBE": 0.85, "ωB97M-V": 0.87}, {"member": "P", "note": "F* + PCl₃ → Cl* + PFCl₂.", "r²SCAN+rVV10": 0.23, "CCSD(T) on a cluster": 0.25, "HSE06-D3(BJ)": 0.19, "rev-vdW-DF2": 0.23, "RPBE": 0.29, "ωB97M-V": 0.15}], "agreement": {"margin": 0.03, "all methods but CCSD(T) on a cluster and RPBE": {"on_each_member's_sign": {"agree": 4, "disagree": 0}, "on_each_pair's_order": {"agree": 5, "disagree": 0, "too_close_to_tell": 1}}, "all methods": {"on_each_member's_sign": {"agree": 3, "disagree": 0, "too_close_to_tell": 1}, "on_each_pair's_order": {"agree": 5, "disagree": 0, "too_close_to_tell": 1}}, "HSE06-D3(BJ) against r²SCAN+rVV10": {"on_each_member's_sign": {"agree": 4, "disagree": 0}, "on_each_pair's_order": {"agree": 6, "disagree": 0}, "mean_difference": -0.045, "mean_absolute_difference_as_percent_of_the_mean_size": 12.1, "mean_absolute_difference_in_changes_between_members_as_percent_of_their_mean_size": 1.4}, "rev-vdW-DF2 against r²SCAN+rVV10": {"on_each_member's_sign": {"agree": 4, "disagree": 0}, "on_each_pair's_order": {"agree": 5, "disagree": 0, "too_close_to_tell": 1}, "mean_difference": -0.0325, "mean_absolute_difference_as_percent_of_the_mean_size": 8.7, "mean_absolute_difference_in_changes_between_members_as_percent_of_their_mean_size": 9.2}, "ωB97M-V against r²SCAN+rVV10": {"on_each_member's_sign": {"agree": 4, "disagree": 0}, "on_each_pair's_order": {"agree": 6, "disagree": 0}, "mean_difference": -0.04, "mean_absolute_difference_as_percent_of_the_mean_size": 10.7, "mean_absolute_difference_in_changes_between_members_as_percent_of_their_mean_size": 6.8}, "CCSD(T) on a cluster against r²SCAN+rVV10": {"on_each_member's_sign": {"agree": 4, "disagree": 0}, "on_each_pair's_order": {"agree": 6, "disagree": 0}, "mean_difference": 0.02, "mean_absolute_difference_as_percent_of_the_mean_size": 5.4, "mean_absolute_difference_in_changes_between_members_as_percent_of_their_mean_size": 3.4}, "RPBE against r²SCAN+rVV10": {"on_each_member's_sign": {"agree": 3, "disagree": 0, "too_close_to_tell": 1}, "on_each_pair's_order": {"agree": 5, "disagree": 0, "too_close_to_tell": 1}, "mean_difference": 0.02, "mean_absolute_difference_as_percent_of_the_mean_size": 10.7, "mean_absolute_difference_in_changes_between_members_as_percent_of_their_mean_size": 11.5}}}]}